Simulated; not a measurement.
{"formula": "YTaO4", "space_group": "Cmc2_1", "property": "relaxed structure and formation energy", "method": {"name": "r²SCAN", "program": "dft", "known_error": "On oxides and halides in our tests, it missed measured formation enthalpies by 0.07 eV per atom and volumes by 1% on average. Its competing phases and elements may have used any of our builds. Put on one zero, their energies agreed within 0.13 meV per atom in nine of ten, but about one magnetic run in fifty ended in another state."}, "notes": ["A learned potential took the relaxation's first steps, and DFT finished it. No distortion of lower symmetry was looked for, except any that an order of spins or orbitals brings, so the crystal may be unstable against one.", "The values with spin–orbit coupling rest on a further run, with no atom moved. All the others leave it out.", "The hull is built from a list of measured and predicted phases of these elements, in the same method. Most of those were relaxed by a learned potential and then loosely by DFT, which in a few left the potential's cell as it was.", "In our tests the cohesive energies of 22 transition metals missed by 0.4 eV per atom on average, and a compound carries its elements' errors in proportion.", "A label such as O1 counts that element's sites, in the structure's order.", "The formation energy is relative to hcp Y (ferromagnetic in r²SCAN, unlike the real metal; the moments lower that metal by about 40 meV per Y atom), bcc Ta and O₂ molecules.", "In a wide-gap oxide of Ti, V, Nb, Ta, Mo or W, the gap in r²SCAN is typically 0 to 15% below the measured edge of absorption, by our tests."], "structure": {"cell": {"a": 3.847, "b": 15.114, "c": 5.41}, "sites": [["Y", "4a", 0, 0.1918, 0], ["Ta", "4a", 0, 0.4149, 0.0605], ["O", "4a", 0, 0.0981, 0.6164], ["O", "4a", 0, 0.2989, 0.2812], ["O", "4a", 0, 0.3338, 0.7844], ["O", "4a", 0, 0.4757, 0.3987]], "relaxed_in": "r²SCAN", "before_relaxation": {"source": "a calculated one from the Alexandria database", "space_group": "Cmc2_1", "cell": {"a": 3.876, "b": 15.445, "c": 5.469}, "sites": [["Y", "4a", 0, 0.1953, 0], ["Ta", "4a", 0, 0.4148, 0.0607], ["O", "4a", 0, 0.099, 0.6185], ["O", "4a", 0, 0.2999, 0.2837], ["O", "4a", 0, 0.3326, 0.7863], ["O", "4a", 0, 0.4801, 0.3872]]}}, "values": {"formation_energy_eV_per_atom": -3.474, "energy_above_hull_meV_per_atom": 89, "cohesive_energy_eV_per_atom": 7.38, "band_gap_eV": 4.12, "gap_is_direct": false, "least_direct_gap_eV": 4.35, "density_g_per_cm3": 7.05, "volume_Å3_per_atom": 13.11, "magnetic_order": "none", "formation_energy_with_spin_orbit_eV_per_atom": -3.472, "band_gap_with_spin_orbit_eV": 4.08, "least_direct_gap_with_spin_orbit_eV": 4.32, "dimensions_of_bonding": 3, "is_polar": true, "nearest_neighbours_Å": {"Ta–O": 1.87, "Y–O": 2.22}, "neighbours": {"Y": "7 O at 2.22 to 2.51 Å [2 more O at 3.23 Å]", "Ta": "6 O at 1.87 to 2.12 Å [TaO₆ octahedron, uneven bonds, angles 80 to 101°]", "O1": "2 Ta at 1.96 Å (159° apart) and 1 Y at 2.51 Å", "O2": "1 Ta at 2.12 Å and 3 Y (1 at 2.22 and 2 at 2.26 Å)", "O3": "1 Ta at 1.93 Å and 3 Y (1 at 2.44 and 2 at 2.49 Å)", "O4": "2 Ta at 1.87 and 2.05 Å (145° apart)"}, "shortest_distances_of_other_pairs_Å": {"Y–Ta": 3.39, "Ta–Ta": 3.73, "Y–Y": 3.76}, "lowest_mixture_of_other_formulas": [{"formula": "YTa3O9", "space_group": "P2_1/m", "share_of_atoms": 0.542, "formation_energy_eV_per_atom": -3.311, "structure_is_from": "the Materials Project"}, {"formula": "Y3TaO7", "space_group": "C222_1", "share_of_atoms": 0.458, "formation_energy_eV_per_atom": -3.715, "structure_is_from": "the Materials Project"}], "energy_above_that_mixture_meV_per_atom": 22}, "measured": ["Measured on YTaO4 (C2/c): band gap 5.0 eV (transmittance).", "Measured on YTaO4 (phase not stated): density 7.5 g/cm³ (Nb-activated phosphor).", "Measured on YTaO4 (M' monoclinic, P2/c): formation enthalpy -2067 kJ/mol, or -3.571 eV/atom (powder, 298 K, oxide melt solution calorimetry with literature oxide enthalpies).", "Measured on YTaO4 (M' monoclinic, P2/c): formation enthalpy -2067 kJ/mol (powder, 298 K, oxide melt solution calorimetry with literature oxide enthalpies).", "Measured on YTaO4 (phase not stated): optical gap 5.0 eV (luminescence excitation spectrum).", "Measured on YTaO4 (phase not stated): optical gap 5.2 eV (luminescence excitation spectrum).", "Measured on YTaO4 (P2/c): volume 12.22 Å³/atom (diffraction).", "Measured on YTaO4 (P2/c): volume 12.21 Å³/atom (diffraction)."], "notes_on_the_results": {"notes": ["Through its 7 O, Y shares edges with 6 Y and 3 Ta, and corners with 2 Ta. Through its 6 O, Ta shares edges with 3 Y, and corners with 2 Y and 4 Ta (Ta–O–Ta 145 to 159°).", "The crystal lies 89 meV per atom above another structure of this formula, a measured one (COD 1535553) in space group P2/c. That structure has a formation energy of −3.563 eV per atom and 12.3 Å³ per atom, and is listed with 12 atoms in its primitive cell. On its own mesh of k-points, that structure's gap is 4.6 eV in r²SCAN.", "No moments survive from a start with parallel spins.", "The band gap is indirect, from a point near k = (0.52, 0.01, 0.33) to Γ. The least direct gap lies at a point near k = (0, 0, 0.14). Here k is in the reciprocal axes of the conventional cell."]}, "run_times": {"relaxation_and_ground_state": ["The learned potential PET-MAD, first guess at the structure, which DFT may not use (12 atoms): 14 s on 4 vCPUs (AMD EPYC).", "r²SCAN single point, 3 runs (12 atoms): from 7 s (36 k-points) to 24 s (288 k-points) on 4 vCPUs (AMD EPYC), summing to 50 s.", "r²SCAN relaxation (12 atoms, 60 k-points, 6 steps): 15 s on 4 vCPUs (AMD EPYC).", "r²SCAN single point with band energies, 4 runs (12 atoms, 60 k-points): from 12 s (bands at 7 k-points) to 23 s (bands at 103 k-points) on 4 vCPUs (AMD EPYC), summing to 65 s.", "r²SCAN+SOC single point with band energies (12 atoms, 36 k-points, bands at 14 k-points): 8 s on 16 vCPUs (AMD EPYC).", "Together these used 12 vCPU-minutes."]}}